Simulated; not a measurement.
{"formula": "Cu3S2Cl2", "space_group": "P2/m", "property": "magnetic ground state among collinear orders", "method": {"name": "r²SCAN", "program": "dft", "known_error": "On metals with no moment on V to Ni or in an f shell in our tests, it told rightly whether a magnet has a net moment or is an antiferromagnet in 4 of 7, gave moments to 7 of 18 that have no magnetic order, and made weak magnets' moments several times too large. Its competing phases and elements may have used any of our builds. Put on one zero, their energies agreed within 0.13 meV per atom in nine of ten, but about one magnetic run in fifty ended in another state."}, "notes": ["The moments are spins alone, and a site's is that within a sphere whose radius is about 0.4 of its atom's shortest bond.", "A label such as Cu1 counts that element's sites, in the structure's order.", "r²SCAN binds monovalent Cu in halides too weakly against divalent Cu and the metal, by 0.3 to 0.5 eV for each Cu atom in our tests against measurement. So it makes the real CuCl, CuBr and CuI unstable, and halides with less Cu too stable."], "caution": "Some of these results are doubtful; see the notes after them.", "values": {"magnetic_order": "antiferromagnetic", "kind_of_order_is_decided_in_this_method": false, "net_moment_μB_per_formula_unit": 0.0, "site_moments_μB": {"Cu1": [0.15, -0.15]}, "list_of_orders": [{"order": "the ground state's order (spins opposed in all of the Cu1–Cu1 pairs at 3.70 Å)", "energy_meV_per_magnetic_atom": -4.7}, {"order": "parallel spins (0.1 μB on Cu)", "energy_meV_per_magnetic_atom": 0}, {"order": "no moments", "energy_meV_per_magnetic_atom": 5.2}]}, "structure": {"cell": {"a": 5.724, "b": 3.704, "c": 6.303, "beta": 108.08}, "sites": [["Cu", "1a", 0, 0, 0], ["Cu", "2n", 0.3603, 0.5, 0.6812], ["S", "2m", 0.3347, 0, 0.868], ["Cl", "2n", 0.2011, 0.5, 0.2993]], "relaxed_in": "r²SCAN", "starting_structure": "a calculated one from the Alexandria database"}, "ground_state": {"method": "r²SCAN", "program": "dft", "energy_above_hull_meV_per_atom": 29}, "notes_on_the_results": {"notes": ["By their coarse meshes of k-points, the list's energies can be several meV off.", "The magnetic order is undecided, since the lowest states are too close to rank with confidence. One of them has a net moment of 0.3 μB per formula unit, and the values are for another. Spins are opposed in all of the Cu1–Cu1 pairs at 3.70 Å. The spins form alternating (010) layers, 3.7 Å apart. Only some starts reach its moments, and DFT often gives such a metal moments that the real one lacks, so this one's may not be real.", "This is the lowest state found from ten collinear starts. The list's distances and energies, per magnetic atom, are from rougher runs with fewer k-points, on the structure relaxed from parallel spins. With the full k-points, and relaxed only where that promised a gain, this state lies 3.1 meV per magnetic atom below parallel spins. Relaxing this order promised next to no gain, so its structure is the one to which the parallel start relaxed. The atoms that count as magnetic here are 1/3 of the Cu."]}}